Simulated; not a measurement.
{"formula": "RbCeAuTe3", "space_group": "Cmcm", "property": "band gap", "method": {"name": "HSE06, without phonons or spin–orbit coupling, but for the values that name the coupling", "program": "dft", "known_error": "In our three tests on gaps that end in an empty f level, HSE06 without spin–orbit coupling lay 0 to 1.1 eV above the measured optical gap."}, "notes": ["The change that spin–orbit coupling makes to the gap is from HSE06 made self-consistent with it.", "Coordinates of k are in the reciprocal axes of the conventional cell.", "The remaining notes are on the crystal's structure and ground state.", "r²SCAN leaves the 4f electron of trivalent Ce at the Fermi level, which can make an insulator a metal. A partly filled 4f shell has several states in r²SCAN, and a calculation can end in one that is up to 0.1 eV per atom above the lowest."], "caution": "The crystal's structure or ground state is in some doubt; see the notes after the results.", "values": {"band_gap_eV": 0.92, "gap_type": "indirect", "valence_top_at": "Γ", "conduction_bottom_at": "zone-boundary point k = (0.5, 0.5, 0)", "least_direct_gap_eV": 1.19, "least_direct_gap_at": "Γ", "band_gap_with_spin_orbit_eV": 0.8, "least_direct_gap_with_spin_orbit_eV": 1.05}, "structure": {"cell": {"a": 4.425, "b": 15.911, "c": 11.432}, "sites": [["Rb", "4c", 0, 0.2477, 0.25], ["Ce", "4a", 0, 0, 0], ["Au", "4c", 0, 0.5372, 0.25], ["Te", "4c", 0, 0.9294, 0.25], ["Te", "8f", 0, 0.3681, 0.5499]], "relaxed_in": "r²SCAN+rVV10", "starting_structure": "a guess, made by putting other elements into another crystal's structure, and relaxing or resizing it with learned potentials"}, "ground_state": {"method": "r²SCAN+rVV10", "program": "dft", "energy_above_hull_meV_per_atom": 11, "band_gap_eV": 0.46, "band_gap_with_spin_orbit_eV": 0.34, "magnetic_order": "none"}, "notes_on_the_results": {"notes": ["The coupling changes the ground state's gap by at most a third, and on average narrows its direct gaps by under a third of the least one, so the bands are taken not to be inverted by it.", "The remaining notes are on the crystal's structure and ground state.", "Its Ce comes out tetravalent, with no moment, which is doubtful in a compound without N, O, F or Cl: in our tests Ce was trivalent in all 30 such compounds that had a gap and a measured structure, though most of their formulas ask for that. So the real crystal, if it exists, may have moments on Ce, and then a narrower gap or none, whatever the method's usual error."]}, "run_times": {"this_property": ["HSE06 single point with band energies (12 atoms, 48 k-points, bands at 3 k-points): 2.5 min on 32 vCPUs (Intel Xeon).", "HSE06 single point with band energies, 2 runs (12 atoms, bands at 6 k-points): 1.7 min (12 k-points) and 2.1 min (24 k-points) on 16 vCPUs.", "HSE06 single point (12 atoms, 48 k-points): 1.8 min on 32 vCPUs (Intel Xeon).", "HSE06 single point, 2 runs (12 atoms): 2.0 min (12 k-points) and 2.8 min (24 k-points) on 16 vCPUs (Intel Xeon).", "HSE06+SOC single point (12 atoms, 24 k-points): 58 min on 16 vCPUs (Intel Xeon).", "Together these used 20 vCPU-hours."]}}